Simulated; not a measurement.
{"material": "amorphous Al₈₅Y₁₅ oxide", "nominal_atomic_percent": {"Al": 34.0, "O": 60.0, "Y": 6.0}, "how_its_cells_were_made": "The learned potential PET-MAD-S 1.6 cooled 6 melts of about 100 atoms (starting temperature 3200 to 3600 K) at 70 to 78 K/ps, with its pressure corrected to DFT's, to 45% of their starting temperature, and then to 300 K in a few ps. VASP, in r²SCAN+rVV10 without spin, then relaxed each glass's atoms and volume at 0 K. Springs kept the hot anions from pairing. So fast a quench leaves more disorder than a real glass has, and the composition may really crystallise or unmix.", "cells": 6, "density": {"method": "The volume that VASP's r²SCAN+rVV10 gave after the learned potential's quench.", "known_error": "It was 4% from the measured density (root mean square) in 45 oxide glasses and dense films.", "g_per_cm3": 3.55}, "thermal_conductivity": {"method": "Calculated by the harmonic theory of Allen and Feldman, in r²SCAN+rVV10 without spin, by our plane-wave PAW DFT code. That relaxed each cell's atoms again at its volume, to 0.003 eV/Å, and found its force constants by perturbation theory, at 500 eV and Γ. They were interpolated to 4×4×4 wavevectors, with the long-ranged forces of the Born charges. A mode's diffusivity sums its couplings to the others by the heat flux, and we gave that sum's delta function a Gaussian's standard deviation of 1.4 to 1.5 meV, which is four spacings of the lower half of the modes. The modes have Bose–Einstein statistics, and the structure is frozen at every temperature. Anharmonicity, the long free paths of sound waves, any electrons' heat and a film's interfaces are left out.", "known_error": "It usually reads low, and it failed its check on films. For about 55 bulk oxide glasses at room temperature, it gave a median 0.8 of the measured value, and 0.65 to 1.1 for eight in ten. About a quarter of those were measured as diffusivities, which we multiplied by our own heat capacities. For 19 oxide and nitride films the median was 0.8 too, but that range was 0.5 to 1.6, and it predicted the changes between one laboratory's films no better than assuming none. In–Zn and In–Ga–Zn oxides read 0.45 to 0.75, and no oxide of Hf or Zr could be checked. Other temperatures are nearly unchecked, and the cold values can be much lower still, as Si₃N₄'s was at 100 K.", "numerical_tests": "In tests on three to fourteen oxide cells each, other k-points, a higher cutoff or HSE06 moved the value at 300 K by under 2%. Twice the atoms moved Al₂O₃'s by 2%, and SiO₂'s by −1 ± 8%. VASP's force constants, with our own sum, agreed within 3% in two cells.", "cautions": ["Some of these results are doubtful; see the notes after them."], "at_300_k_w_per_m_k": 1.29, "its_standard_error_over_the_cells": 0.02, "by_cell_at_300_k_w_per_m_k": {"1": 1.29, "2": 1.2, "3": 1.33, "4": 1.32, "5": 1.32, "6": 1.28}, "thermal_diffusivity_at_300_k_mm2_per_s": 0.53, "by_temperature_w_per_m_k": {"100 K": 0.506, "150 K": 0.792, "200 K": 1.01, "250 K": 1.17, "300 K": 1.29, "400 K": 1.44, "500 K": 1.53, "600 K": 1.58}, "notes_on_the_results": {"cautions": ["In cell 1, halving or doubling the Gaussian changes the value at 100 K by 11%."]}}, "minimum_thermal_conductivity": {"method": "Cahill and Pohl's formula, for comparison, with the speeds of sound from Voigt's averages of VASP's r²SCAN+rVV10 elastic constants. For those a learned potential proposed how the ions follow a strain.", "known_error": "For about 75 oxides and nitrides, the value at 300 K was a median 1.0 times the measured one, and 0.7 to 1.6 for eight in ten. Such cells' Young's moduli average about a fifth under the measured ones, so the speeds are probably a tenth low.", "longitudinal_and_transverse_speeds_km_per_s": [7.39, 3.98], "at_300_k_w_per_m_k": 1.3, "at_high_temperature_w_per_m_k": 1.7}, "thermodynamics": {"method": "Our harmonic sums over the same r²SCAN+rVV10 modes of our DFT code, at constant volume.", "known_error": "They weren't checked against measurements. They leave out anharmonicity, expansion, the glass transition and the configurational entropy.", "heat_capacity_j_per_g_k": {"100 K": 0.212, "150 K": 0.363, "200 K": 0.495, "250 K": 0.602, "300 K": 0.687, "400 K": 0.802, "500 K": 0.872, "600 K": 0.915}, "vibrational_entropy_at_300_k_j_per_k_and_mole_of_atoms": 14.3, "zero_point_energy_mev_per_atom": 86.7}, "vibrations": {"method": "Our sums over the same harmonic r²SCAN+rVV10 modes and Allen–Feldman diffusivities of our DFT code, with the cells pooled. A participation ratio is 1 where all atoms share a mode's energy equally.", "known_error": "They weren't checked against measurements. In four cells of various glasses, VASP's wavenumbers agreed within about 5 cm⁻¹ (root mean square). So small a cell describes the lowest band poorly, and overstates a localised mode's participation ratio.", "columns": ["per cent of the modes", "their mean diffusivity in mm²/s", "per cent of the conductivity at 300 K", "their mean participation ratio at Γ", "per cent of the infrared intensity at Γ, by the Born charges of every cell"], "by_wavenumber_per_cm": {"0 to 100": [3.3, 1.02, 9.6, 0.18, 0.6], "100 to 200": [12.2, 0.645, 21.3, 0.35, 3.0], "200 to 300": [14.7, 0.606, 22.4, 0.5, 5.9], "300 to 400": [14.5, 0.558, 18.3, 0.49, 10.1], "400 to 500": [12.8, 0.49, 12.3, 0.46, 11.9], "500 to 600": [11.3, 0.394, 7.3, 0.41, 16.3], "600 to 700": [10.3, 0.291, 4.0, 0.34, 19.2], "700 to 800": [9.8, 0.244, 2.6, 0.26, 18.7], "800 to 900": [7.8, 0.258, 1.7, 0.22, 10.4], "900 to 1000": [3.3, 0.215, 0.5, 0.1, 3.4], "1000 to 1100": [0.2, 0.037, 0.0, 0.02, 0.3]}}, "dielectric_response": {"method": "Perturbation theory in r²SCAN+rVV10 by our DFT code, on a shifted 2×2×2 mesh, with the ions' part from the harmonic modes at Γ. One soft mode can dominate that part in a cell, so these are medians over every cell.", "known_error": "These weren't themselves checked against measurements. In 356 oxide cells both constants were a median 2% above those of a method in VASP, whose static constant erred by about 25% against measured oxides. That one was 1.6 to 1.8 times too high for five of nine films with much La or Zr, and only 0.4 to 0.6 of the four highest measured constants, those of Nb₂O₅, SrTa₂O₆, LaLuO₃ and a bismuth borate.", "electronic_dielectric_constant": 3.0, "static_dielectric_constant": 9.74, "mean_born_charges_e": {"Al": 2.75, "O": -1.92, "Y": 3.62}}, "run_times": ["r²SCAN+rVV10 relaxation, perturbation theory with a field and Allen–Feldman sums in our DFT code, 6 runs (100 atoms): 326 to 430 s each on 16 vCPUs (AMD EPYC)."]}